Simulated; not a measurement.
{"film": "amorphous In–Ga–Zn oxide (In:Ga:Zn = 3:1:2)", "defect": "one added H", "method": "Plane-wave PAW DFT in VASP 6.6.1, with the potentials In_d, Ga_d_GW, Zn, O and H, at 450 eV, in a periodic amorphous cell of about 72 metal atoms, made self-consistent at the one k-point (¼, ¼, ¼). Each run begins with a rough one in PBEsol, which in a charged cell gives a BRMIX warning, as it starts from neutral atoms. Every run is a single point at a structure that r²SCAN relaxed in our DFT code, in a cell that a learned potential had quenched. A defect's structure is a minimum from a search about one site. It needn't be the lowest there, nor its charge the stable one. The cell has one defect for about 100 O, and a uniform background cancels any charge. Its O are matched to the perfect film's by the least movement, which also names any vacant site, and a distance from the defect is from the nearest of that site and its H. The O K edge is the absorption of X-rays by one O's 1s electron, in the dipole approximation, as the mean of three polarisations. The cell is made self-consistent, without spin, with a whole 1s electron or half of one taken from that O and from the cell, in the meta-GGA r²SCAN or LAK. With that density held, the empty levels are found at four special k-points. A line's energy is its level, plus the cost in total energy of the whole hole in the same functional, plus one constant for each method, which puts crystalline ZnO's highest peak at 537.6 eV, the median of seven published spectra, which span 1.1 eV. Lines are Gaussians, 1 eV wide at half height, and there are no vibrations or excitations of a second electron. Everything is for 528 to 548 eV. The edge is where the cross-section first reaches 0.25 Mb, the mean energy is weighted by it, and a peak is a maximum that stands out by 3% of the highest. An initial-state shift is the depth of r²SCAN's 1s level with no hole, less the mean in the perfect cell. For that, the levels of the half of the atoms that lie furthest from the defect are aligned with the perfect cell's. The O is the hydroxyl's, or at a vacancy the one within 4 Å whose level the vacancy changes most, up or down. It's compared with the O at the same site of the perfect film. A film's spectrum would be the mean over all its O. The initial-state shifts aren't corrected for the charged defect's periodic images or background. In, Ga and Zn count as bonded to O within 2.65, 2.35 and 2.5 Å, and to H within 2.45, 2.2 and 2.25, and H to O within 1.3.", "film's_making": "The film is modelled by 7 cubic, periodic and stoichiometric cells of 168 atoms, with no surface and no hydrogen of their own. A learned potential cooled each from a melt, at 10 K/ps from 1,900 to 700 K, at no pressure. 1 more of this film's cells was dropped for beginning to crystallise. r²SCAN relaxed the cells to zero pressure, though a cube keeps a shear stress of about 1 GPa, and aged them: it put a vacancy (neutral, and +2) or a proton at each O, or a hydride beside each metal atom, relaxed, undid that and relaxed again, and kept any form that was over 0.04 eV lower with no O–O or metal–metal bond. A wider search can still find lower ones. A sputtered or ALD film isn't made so, and its structure may differ.", "known_errors": "At three sites in r²SCAN with a whole hole, a 3×3×3 mesh in place of the four k-points changed the cross-section by 1% on average, and moved the edge and peaks by at most 0.1 eV, though a faint peak can come or go. No larger cell was tried, and no second code has repeated a spectrum.", "lab_check": "Six measured peaks of crystalline β-Ga₂O₃, In₂O₃ and Mg(OH)₂ were compared with our nearest ones. On the scale that we had fixed beforehand, from the highest peaks of ZnO and MgO, r²SCAN's with a whole hole were 1.0 eV off on average, or 30% of the peaks' spacing, which misses our bar of 15%. That matched different peaks of MgO, so after seeing the spectra we set the scale here on ZnO alone. On it the miss is 0.5 eV (15%) with a whole hole in either functional, which is no fresh test. Half a hole does as well on the oxides, but gives no separate first peak in the hydroxide. The heights weren't checked, and we found no measured spectrum of a film like these or of a defect.", "series": "O K edges: added H atoms in amorphous In–Ga–Zn oxide (In:Ga:Zn = 3:1:2)", "cell": {"name": "cell 1, site 101", "atoms_with_no_defect": "In36 Ga12 Zn24 O96", "side_Å": 12.97, "film's_density_g/cm³": 6.19}, "charge": "+1", "hydrogen_is": "a hydroxyl", "atoms_within_4_Å_of_the_defect_or_described_below,_by_their_numbers_in_this_cell,_xyz_in_Å": "H 168: 0.00 0.00 0.00; O 101: -0.66 0.71 -0.09; O 106: 0.80 -1.69 0.88; In 19: -2.16 0.20 -1.51; In 11: -1.07 1.58 1.84; Ga 36: 0.93 2.67 -0.57; O 123: 1.64 1.53 -1.81; O 138: -2.02 -1.84 -1.07; In 7: -1.03 -2.73 0.55; O 94: 0.80 2.58 1.27; Ga 45: 1.24 -1.07 2.61; O 97: -0.07 0.17 3.12; O 148: -0.87 -0.21 -3.21; Ga 39: 2.31 -2.72 0.40; O 166: -2.37 -2.05 2.07; O 85: 3.49 -1.40 -0.17; In 20: 3.25 -0.12 -1.92; O 147: 2.90 -0.42 2.41; In 12: 0.77 1.04 -3.64; O 102: -3.94 -0.13 -0.19; O 113: -2.59 2.09 -2.15", "O": "atom 101", "is": "a hydroxyl's O", "neighbours_(and_how_many_O_each_metal_has)": "In at 2.13 Å (5 O), In at 2.16 Å (6 O); H at 0.973 Å", "from_the_defect_Å": 0.97, "in_the_perfect_film": "Ga at 1.95 Å (5 O), In at 2.06 Å (5 O), In at 2.10 Å (6 O)", "moved_from_there_Å": 0.48, "initial-state_shift_in_r²SCAN_eV": 0.98, "of_which_the_change_from_the_perfect_film_eV": 1.41, "absorption_in_the_perfect_film": {"cross-section_in_Mb_at_every_0.5_eV_from_528_eV": {"r²SCAN, whole hole": "0.00 0.00 0.00 0.00 0.01 0.04 0.12 0.23 0.35 0.50 0.64 0.75 0.86 0.98 0.97 0.92 0.85 0.68 0.57 0.56 0.58 0.57 0.57 0.64 0.69 0.66 0.56 0.47 0.44 0.38 0.32 0.31 0.32 0.33 0.33 0.30 0.28 0.30 0.30 0.29 0.31", "r²SCAN, half a hole": "0.00 0.00 0.00 0.01 0.04 0.09 0.16 0.24 0.34 0.47 0.60 0.67 0.84 1.04 1.06 1.05 0.97 0.82 0.74 0.73 0.70 0.69 0.72 0.81 0.87 0.83 0.71 0.66 0.58 0.45 0.40 0.38 0.39 0.42 0.39 0.34 0.34 0.33 0.31 0.31 0.36", "LAK, whole hole": "0.00 0.00 0.00 0.00 0.01 0.05 0.14 0.24 0.35 0.49 0.62 0.75 0.88 1.03 1.01 0.90 0.79 0.65 0.55 0.54 0.55 0.54 0.53 0.58 0.63 0.61 0.55 0.47 0.45 0.40 0.33 0.31 0.31 0.31 0.32 0.30 0.28 0.29 0.29 0.29 0.31"}, "peaks_in_eV_(and_Mb)": {"r²SCAN, whole hole": "534.7 (0.99), 540.0 (0.69)", "r²SCAN, half a hole": "534.7 (1.07), 540.1 (0.87), 544.5 (0.42)", "LAK, whole hole": "534.7 (1.04), 540.1 (0.63)"}, "edge_eV": {"r²SCAN, whole hole": 531.58, "r²SCAN, half a hole": 531.56, "LAK, whole hole": 531.53}, "mean_energy_eV": {"r²SCAN, whole hole": 538.31, "r²SCAN, half a hole": 538.53, "LAK, whole hole": 538.27}}, "absorption_with_the_defect": {"cross-section_in_Mb_at_every_0.5_eV_from_528_eV": {"r²SCAN, whole hole": "0.00 0.00 0.00 0.00 0.00 0.00 0.00 0.00 0.01 0.04 0.11 0.22 0.37 0.61 0.88 1.11 1.29 1.43 1.48 1.23 1.05 0.95 0.78 0.62 0.55 0.55 0.51 0.48 0.46 0.42 0.39 0.37 0.37 0.34 0.31 0.29 0.32 0.34 0.33 0.31 0.30", "r²SCAN, half a hole": "0.00 0.00 0.00 0.00 0.00 0.00 0.00 0.01 0.02 0.06 0.12 0.19 0.28 0.41 0.56 0.73 0.91 1.06 1.15 1.18 1.18 1.22 1.24 1.13 1.00 0.87 0.77 0.71 0.64 0.57 0.51 0.50 0.48 0.43 0.38 0.37 0.41 0.41 0.38 0.35 0.34", "LAK, whole hole": "0.00 0.00 0.00 0.00 0.00 0.00 0.00 0.00 0.01 0.04 0.11 0.23 0.39 0.64 0.90 1.14 1.31 1.41 1.44 1.22 1.01 0.89 0.73 0.59 0.52 0.52 0.49 0.45 0.44 0.41 0.40 0.38 0.37 0.36 0.32 0.30 0.31 0.33 0.33 0.31 0.29"}, "peaks_in_eV_(and_Mb)": {"r²SCAN, whole hole": "536.8 (1.50), 546.6 (0.35)", "r²SCAN, half a hole": "538.9 (1.24), 546.2 (0.42)", "LAK, whole hole": "536.8 (1.45)"}, "edge_eV": {"r²SCAN, whole hole": 533.61, "r²SCAN, half a hole": 533.85, "LAK, whole hole": 533.57}, "mean_energy_eV": {"r²SCAN, whole hole": 539.06, "r²SCAN, half a hole": 539.77, "LAK, whole hole": 539.03}}, "change_from_the_perfect_film_eV": {"edge": {"r²SCAN, whole hole": 2.03, "r²SCAN, half a hole": 2.29, "LAK, whole hole": 2.04}, "mean energy": {"r²SCAN, whole hole": 0.75, "r²SCAN, half a hole": 1.24, "LAK, whole hole": 0.76}}, "run_times": ["r²SCAN ground state, with core levels and field gradients, in VASP, 2 runs (168 to 169 atoms): 529 to 576 s each on 16 vCPUs (AMD EPYC).", "r²SCAN single point with a core hole, and its absorption at that density, in VASP, 2 runs (168 to 169 atoms): 1,531 to 2,391 s each on 16 vCPUs (AMD EPYC).", "r²SCAN single point with half a core hole, and its absorption at that density, in VASP, 2 runs (168 to 169 atoms): 1,330 to 2,893 s each on 16 vCPUs (AMD EPYC).", "LAK single point with a core hole, and its absorption at that density, in VASP, 2 runs (168 to 169 atoms): 2,341 to 2,837 s each on 16 vCPUs (AMD EPYC).", "LAK ground state, with core levels and field gradients, in VASP, 2 runs (168 to 169 atoms): 781 to 899 s each on 16 vCPUs (AMD EPYC)."]}